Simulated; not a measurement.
{"formula": "CrAgAl2", "space_group": "P4/mmm", "property": "altermagnetism and spin splitting", "method": {"name": "r²SCAN", "program": "dft", "known_error": "Its classing of a given order agreed with a second analysis for all 137 antiferromagnets in our tests, so it is as sure as the calculated order and structure."}, "notes": ["The remaining notes are on the crystal's structure and ground state.", "r²SCAN puts the magnetic metals Cr, Fe and Co too low in energy beside many of their compounds, so one that has been made can seem unstable, most of all where that element is among its competing phases.", "r²SCAN can give a metal moments that are too large, or that the real one lacks, and can choose the wrong order."], "structure": {"cell": {"a": 2.929, "c": 7.034}, "sites": [["Cr", "1a", 0, 0, 0], ["Ag", "1b", 0, 0, 0.5], ["Al", "2h", 0.5, 0.5, 0.2256]], "relaxed_in": "r²SCAN", "starting_structure": "a calculated one from the Alexandria database"}, "values": {"is_altermagnet": false, "largest_spin_moment_within_a_sphere_μB": 2.48}, "ground_state": {"method": "r²SCAN", "program": "dft", "energy_above_hull_meV_per_atom": 84, "magnetic_order": "antiferromagnetic"}, "notes_on_the_results": {"notes": ["In the calculated order, spins are parallel out to 6.55 Å, and opposed in all of the Cr–Cr pairs at 7.03 Å and in all at 7.62 Å. The real crystal's pattern can be another.", "It isn't an altermagnet, since a translation takes one spin's atoms to the other's, which makes the two spins' bands the same at every k-point. None of the orders that were searched is one."]}}